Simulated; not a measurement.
{"what": "The passage of one Sr atom through monolayer h-BN with a six-atom hole (one ring).", "series": ["Metals through monolayer h-BN with a six-atom hole (one ring) (the metal changes)", "Sr through openings in monolayer h-BN (the opening changes)", "Sr through sheets with a six-atom hole (one ring) (the sheet changes)"], "method": "Plane-wave PAW DFT in our DFT code, with a smooth cutoff about 510 eV, Gaussian smearing of 0.01 eV, a dipole correction and a search for lower electronic states at each minimum and top. Structures, and every value that names no other method, are from r²SCAN+rVV10 on Γ alone, at its own lattice constant. The values of HSE06+rVV10, rev-vdW-DF2, RPBE are single points at those structures, and not their own minima or saddles. HSE06's rVV10 has our DFT code's own fitted damping. RPBE has no dispersion. The periodic cell is neutral, with one guest, and the sheet free-standing, with no substrate, metal film or field. Energies are static, with no zero-point or thermal terms, and with collinear spin and no spin–orbit coupling.", "search": "The learned potential PET-MAD-S 1.6 proposed the structures: it dropped the atom on up to ten spots of each face (or of one, where they're alike) and put it at 16 random places in the sheet, all within 3.5 Å of the defect's middle. The minima and tops given here were then relaxed in r²SCAN+rVV10, with every atom free and the cell fixed, the tops by a climbing elastic band. The atom was also dropped into the widest channel in r²SCAN+rVV10 itself. The path is the lowest over all those hops, which may be joined through copies by symmetry. Hops that looked far lower than the highest weren't climbed. No path was tried on which the atom stays behind in place of one of the sheet's, so a lower route may exist.", "lab_check": "The barriers are unchecked, as we found no measured one for a metal's passage through a known opening. Against related measurements, mostly on supported sheets or bulk crystals, r²SCAN+rVV10 missed two of our marks. Taking a top under the free atom's energy plus 0.3 eV as passable, it gave 4 of 5 reported outcomes (3 of them inferred with DFT's help), but not the only one that was blocked, Au at bilayer silica. For K on graphene it gave a binding 46% (0.46 eV) stronger, and a height just over 7% lower, than those on graphite, against marks of 25% and 7%. It met our marks on 6 bond lengths in graphene's holes (1.2% off on average; 4 are EXAFS fits of N-doped carbon powders) and on adatoms' sites and magnetism (5 of 6 right, but not Co's site).", "known_errors": "The search can miss a lower path or minimum. A second one, with other random starts and twice the effort, moved 5 of 58 random cases' barriers by over 0.1 eV: one down by 0.4 eV (53%), and four up by 8 to 14%. Another learned potential led DFT to a barrier over 0.1 eV lower in 2 of 27 (by 4 to 5%), and to such a deeper minimum in 1 of 28 (by 7% of its binding). Cells about twice as large moved 10 barriers by 0.05 eV on average (1.5% of their mean, but 45% of the smallest), and their binding energies by up to 7%, though the cases that depend most on the k-mesh weren't among them. In 4 cases VASP, on the same structures, differed by up to 0.02 eV in the barrier (at most 8%) and up to 0.13 eV in the binding energy (29% of that one).", "definitions": "A minimum counts if the guest has pulled none of the sheet's atoms from its place and lies within 4.3 Å of the defect's axis, or else only where no other was found. A landing is the lowest such one that an atom dropped from that side relaxed into, which can lie within the sheet, or at which the proposed paths stopped at over 0.5 Å from the middle on that side, if the way from there has the same top. A barrier is the path's top over that landing, so it leaves out the energy to get away again afterwards. The binding energy is the free atom's and the empty sheet's, less that of the deepest minimum that counts, which needn't lie on the path. A height is over the sheet's middle plane, as that lies about the atom. The solid metal is fcc Sr.", "empty_sheet": {"cell": "B33N33", "unstrained_lattice_constant_A": 2.499, "faces_are_alike": true, "widest_straight_channel_radius_to_the_nuclei_A": 2.84, "buckling_A": 0.01, "cell_moment_muB": {"r²SCAN+rVV10": 0.0, "HSE06+rVV10": 0.0, "rev-vdW-DF2": 0.0, "RPBE": 0.0}, "highest_filled_and_lowest_empty_level_from_the_upper_vacuum_eV": {"r²SCAN+rVV10": [-5.41, -2.42], "HSE06+rVV10": [-6.14, -2.23]}, "about": "This is the lowest form that was found from starts near the plain cut. One whose atoms have hopped to other sites could be lower.", "largest_move_as_the_opening_relaxed_A": 0.33}, "free_atom_moment_muB": {"r²SCAN+rVV10": 0.0, "HSE06+rVV10": 0.0, "rev-vdW-DF2": 0.0, "RPBE": 0.0}, "outcome": "From above the atom relaxes as far as it does from below, so no barrier was found on the way in. What holds it back is the depth of its minimum. In r²SCAN+rVV10 the opening holds the atom 6.2 eV more tightly than the perfect sheet does, so getting away costs more than passing.", "energies": {"barrier_from_above_eV": {"r²SCAN+rVV10": 0.0}, "binding_energy_eV": {"r²SCAN+rVV10": 6.44, "HSE06+rVV10": 6.09, "rev-vdW-DF2": 5.65, "RPBE": 5.26}, "deepest_minimum_over_the_solid_metal_eV": {"r²SCAN+rVV10": -4.46}, "deepest_minimum_over_an_adatom_on_the_perfect_sheet_eV": {"r²SCAN+rVV10": -6.21, "HSE06+rVV10": -5.85, "rev-vdW-DF2": -5.43, "RPBE": -5.39}}, "agreement": {"binding_energy": "The 4 functionals span 1.18 eV (18% of r²SCAN+rVV10's value), and agree on the sign."}, "landing_from_above": {"height_A": 0.02, "nearest_neighbours_A": {"N": [2.58], "B": [2.88, 2.88]}, "guest_hirshfeld_moment_muB": 0.0, "guest_bader_charge_e": 1.57, "largest_move_of_a_sheet_atom_A": 0.22, "cell_moment_muB": {"r²SCAN+rVV10": 0.0, "HSE06+rVV10": 0.0, "rev-vdW-DF2": 0.0, "RPBE": 0.0}, "highest_filled_and_lowest_empty_level_from_the_upper_vacuum_eV": {"r²SCAN+rVV10": [-4.85, -2.96], "HSE06+rVV10": [-5.37, -2.78]}}, "structures": {"about": "Cartesian positions in Å, from r²SCAN+rVV10, of the guest and of 24 of the sheet's atoms about its way.", "cell": [[14.996, 0.0, 0.0], [-7.498, 12.987, 0.0], [0.0, 0.0, 14.0]], "empty": ["B -1.15 3.59 0.00", "N 0.00 2.84 0.00", "B 2.54 -2.80 0.00", "N 3.76 -3.61 0.00", "N 2.46 -1.42 0.00", "B 2.79 1.61 0.00", "N 3.77 0.70 0.00", "B 1.15 3.59 0.00", "N 2.49 2.91 0.01", "B 3.69 -0.80 0.00", "N 5.00 -1.45 0.00", "B 5.03 1.44 0.00", "B 3.77 3.64 0.01", "N -3.77 0.70 0.00", "B -1.27 -5.08 0.00", "B -2.54 -2.80 0.00", "N -1.28 -3.61 0.00", "B -3.69 -0.80 0.00", "N -2.46 -1.42 0.00", "B -2.79 1.61 0.00", "N -2.49 2.91 -0.01", "B 1.27 -5.08 0.00", "B 0.00 -3.22 0.00", "N 1.28 -3.61 0.00"], "landing_from_above": ["Sr 0.22 -0.13 0.02", "B -1.15 3.59 0.01", "N 0.00 2.79 0.02", "B 2.50 -2.82 0.00", "N 3.75 -3.60 0.00", "N 2.45 -1.41 0.01", "B 2.60 1.49 0.02", "N 3.77 0.72 0.02", "B 1.20 3.55 0.02", "N 2.51 2.89 0.02", "B 3.69 -0.75 0.01", "N 4.99 -1.45 0.01", "B 5.01 1.44 0.01", "B 3.76 3.62 0.01", "N -3.78 0.69 -0.01", "B -1.25 -5.06 -0.01", "B -2.48 -2.82 -0.01", "N -1.25 -3.62 -0.01", "B -3.68 -0.80 -0.01", "N -2.42 -1.39 0.00", "B -2.86 1.65 0.00", "N -2.49 2.92 0.00", "B 1.26 -5.06 -0.01", "B 0.01 -3.00 -0.01", "N 1.26 -3.63 -0.01"]}, "run_times": ["relaxation with r²SCAN+rVV10 in our DFT code (2 atoms): 4 s on 8 vCPUs (AMD EPYC).", "starting structures, relaxed by the learned potential PET-MAD-S 1.6 (66 atoms): 75 s on 4 vCPUs (AMD EPYC).", "r²SCAN+rVV10 relaxations in our DFT code, with searches for lower electronic states, 23 runs (66 to 67 atoms): 25 to 339 s each on 16 vCPUs (AMD EPYC, Intel Xeon).", "a search for resting places and paths, by the learned potential PET-MAD-S 1.6 (67 atoms): 129 s on 8 vCPUs (AMD EPYC).", "single points in our DFT code, with searches for lower electronic states, by r²SCAN+rVV10, rev-vdW-DF2, RPBE, 3 runs (1 to 67 atoms): 45 to 217 s each on 16 vCPUs (AMD EPYC, Intel Xeon).", "HSE06+rVV10 single point in our DFT code, started from r²SCAN+rVV10's, with searches for lower electronic states (67 atoms): 16 s on one H100.", "HSE06+rVV10 single point in our DFT code, started from r²SCAN+rVV10's, with searches for lower electronic states, 2 runs (1 to 66 atoms): 14 to 21 s each on one H200.", "r²SCAN+rVV10 relaxation of the solid metal in our DFT code (1 atoms): 63 s on 8 vCPUs (AMD EPYC)."]}